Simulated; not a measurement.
{"formula": "Sr2HgI4", "space_group": "R-3m", "property": "electric field gradients and quadrupole couplings", "method": {"name": "r²SCAN+rVV10", "program": "dft", "known_error": "These runs use's own PAW data, which differ from the ground state's."}, "notes": ["The gradients are for atoms at rest. Vzz is the tensor's principal value of largest size. A coupling is the size of eQVzz/h, for the isotope's tabulated quadrupole moment Q (Stone, IAEA, INDC(NDS)-0833, 2021). A site's number counts its element's sites in the structure's order.", "Spin–orbit coupling is left out, which can move the gradients at and beside Hg and I. In our tests it moved some heavy elements' by next to nothing, and Bi's in Bi₂Se₃ by over half.", "We haven't compared a gradient at Hg with measurement, so the known error doesn't cover it.", "The remaining notes are on the crystal's structure and ground state.", "The gap of a halide in r²SCAN+rVV10 is typically 25 to 35% too narrow, by our tests.", "With spin–orbit coupling a gap in r²SCAN+rVV10 is usually too narrow, so it needn't be nearer the real one than the gap without."], "values": {"sites": {"Sr": {"Vzz_1e21_V_per_m2": 0.86, "asymmetry": 0.0, "isotope": "87Sr", "quadrupole_coupling_size_MHz": 6.31, "highest_NQR_line_MHz": 1.05}, "Hg": {"Vzz_1e21_V_per_m2": -1.06, "asymmetry": 0.0, "Vzz_axis": "along c", "isotope": "201Hg", "quadrupole_coupling_size_MHz": 9.92, "highest_NQR_line_MHz": 4.96}, "I1": {"Vzz_1e21_V_per_m2": -1.95, "asymmetry": 0.0, "isotope": "127I", "quadrupole_coupling_size_MHz": 32.4, "highest_NQR_line_MHz": 9.73}, "I2": {"Vzz_1e21_V_per_m2": -1.29, "asymmetry": 0.0, "isotope": "127I", "quadrupole_coupling_size_MHz": 21.4, "highest_NQR_line_MHz": 6.43}}}, "structure": {"cell": {"a": 4.718, "c": 49.062}, "sites": [["Sr", "6c", 0, 0, 0.4286], ["Hg", "3a", 0, 0, 0], ["I", "6c", 0, 0, 0.1324], ["I", "6c", 0, 0, 0.2752]], "relaxed_in": "r²SCAN+rVV10", "starting_structure": "a calculated one from the Alexandria database"}, "ground_state": {"method": "r²SCAN+rVV10", "program": "dft", "energy_above_hull_meV_per_atom": 76, "magnetic_order": "none"}, "run_times": {"this_property": ["r²SCAN+rVV10 single point with electric field gradients (7 atoms, 128 k-points): 32 s on 4 vCPUs (Intel Xeon)."]}}